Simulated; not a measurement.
{"formula": "FeCr2O8(NO2)", "space_group": "C2/m", "property": "band gap", "method": {"name": "HSE06, without phonons or spin–orbit coupling", "program": "dft", "known_error": "In our tests on 44 magnetic insulators of 3d metals, HSE06 missed the measured gap, mostly an edge of absorption, by 0.7 eV on average, and was usually too wide."}, "notes": ["Whether the gap is direct is judged in the zone of the magnetic cell, which is twice as large as the crystal's primitive cell and folds its bands.", "Excitations within a partly filled d shell can absorb light far below this gap.", "The remaining notes are on the crystal's structure and ground state.", "r²SCAN+U+rVV10 can choose the wrong magnetic order, or give one to a crystal that really has none."], "values": {"band_gap_eV": 3.13, "gap_type": "direct", "least_direct_gap_eV": 3.13, "sizes_of_the_largest_moments_within_atomic_spheres_μB": {"Fe": 4.04}}, "structure": {"cell": {"a": 8.475, "b": 5.535, "c": 7.637, "beta": 104.39}, "sites": [["Fe", "2a", 0, 0, 0], ["Cr", "4i", 0.4046, 0, 0.2003], ["N", "2c", 0, 0, 0.5], ["O", "4i", 0.1343, 0, 0.5611], ["O", "4i", 0.2415, 0, 0.0313], ["O", "4i", 0.3497, 0, 0.3843], ["O", "8j", -0.0145, 0.2513, 0.8085]], "relaxed_in": "r²SCAN+U+rVV10 (U = 2.5 eV on Fe and 1 eV on Cr)", "starting_structure": "a calculated one from the Alexandria database"}, "ground_state": {"method": "r²SCAN+U+rVV10", "program": "dft", "energy_above_hull_meV_per_atom": 65, "band_gap_eV": 2.11, "magnetic_order": "antiferromagnetic"}, "run_times": {"this_property": ["HSE06 single point with band energies (28 atoms, 30 k-points, bands at 5 k-points, spin-polarised): 59 s on 16 vCPUs (AMD EPYC)."]}}